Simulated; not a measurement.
{"formula": "Ba3H5Br", "space_group": "Cmcm", "property": "electric field gradients and quadrupole couplings", "method": {"name": "r²SCAN", "program": "dft", "known_error": "In our tests on 74 crystals, 83 quadrupole couplings of various elements lay typically 10% from the measured ones, and within 25% four times in five, though small ones can be far off."}, "notes": ["The gradients are for atoms at rest. Vzz is the tensor's principal value of largest size. A coupling is the size of eQVzz/h, for the isotope's tabulated quadrupole moment Q (Stone, IAEA, INDC(NDS)-0833, 2021). A site's number counts its element's sites in the structure's order.", "Our tests had no ²H.", "The remaining notes are on the crystal's structure and ground state.", "The gap in r²SCAN is typically 20 to 30% too narrow, by our tests."], "values": {"sites": {"Ba1": {"Vzz_1e21_V_per_m2": 15.8, "asymmetry": 0.29, "isotope": "137Ba", "quadrupole_coupling_size_MHz": 90.1, "highest_NQR_line_MHz": 45.7}, "Ba2": {"Vzz_1e21_V_per_m2": -4.68, "asymmetry": 0.61, "isotope": "137Ba", "quadrupole_coupling_size_MHz": 26.7, "highest_NQR_line_MHz": 14.2}, "H1": {"Vzz_1e21_V_per_m2": -0.154, "asymmetry": 0.45, "isotope": "2H", "quadrupole_coupling_size_MHz": 0.011, "highest_NQR_line_MHz": 0.009}, "H2": {"Vzz_1e21_V_per_m2": 0.055, "asymmetry": 0.02, "isotope": "2H", "quadrupole_coupling_size_MHz": 0.0038, "highest_NQR_line_MHz": 0.0029}, "H3": {"Vzz_1e21_V_per_m2": 0.067, "asymmetry": 0.72, "isotope": "2H", "quadrupole_coupling_size_MHz": 0.0047, "highest_NQR_line_MHz": 0.0043}, "Br": {"Vzz_1e21_V_per_m2": 1.81, "asymmetry": 0.67, "Vzz_axis": "along b (towards a neighbouring Ba)", "isotope": "79Br", "quadrupole_coupling_size_MHz": 13.5, "highest_NQR_line_MHz": 7.22}}}, "structure": {"cell": {"a": 4.29, "b": 14.1, "c": 12.536}, "sites": [["Ba", "4c", 0, 0.0958, 0.25], ["Ba", "8f", 0, 0.377, 0.0434], ["H", "4a", 0, 0, 0], ["H", "8f", 0, 0.192, 0.0637], ["H", "8f", 0, 0.4569, 0.6434], ["Br", "4c", 0, 0.8244, 0.25]], "relaxed_in": "r²SCAN", "starting_structure": "a calculated one from the Alexandria database"}, "ground_state": {"method": "r²SCAN", "program": "dft", "energy_above_hull_meV_per_atom": 23, "magnetic_order": "none"}, "notes_on_the_results": {"notes": ["By Löwdin's projections, Br's p orbital along the axis of Vzz holds 1.81 electrons, and the two across it 1.80 each on average. These counts move charge from anions to cations, so they compare only between sites with like neighbours, and to about 0.03 electron. In our tests an imbalance of under 0.2 electron followed the gradient poorly."]}, "run_times": {"this_property": ["r²SCAN single point with electric field gradients (18 atoms, 108 k-points): 20 s on 4 vCPUs (Intel Xeon).", "r²SCAN single point (18 atoms, 108 k-points): 27 s on 4 vCPUs (Intel Xeon).", "Together these used 3.1 vCPU-minutes."]}}